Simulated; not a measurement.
{"molecule": "Sn(SiH3)2", "what": "The cross section and rate for the ionisation of bis(silyl)tin by electrons, with its polarisability, in the gas", "formula": "H6Si2Sn", "ligands": {"SiH3": "silyl"}, "about": "Each species is calculated as one molecule in vacuum, in its lowest form found. Molecules are chosen to fill series, and some have never been made.", "series": ["The ions of M(SiH3)2, in the gas", "The ions of Sn(SiH3)X, in the gas", "The ions of SnX2, in the gas", "The ions of SnH₂₋ₙ(SiH3)ₙ, in the gas", "The ions of SnMe₂₋ₙ(SiH3)ₙ, in the gas", "The ions of Sn(SiH3)ₙ, in the gas"], "method": {"structure": "The lowest form found of the neutral, a singlet, from starts that the learned potential OrbMol-v2 proposed. It was relaxed in ωB97X-D3(BJ), in PySCF.", "cross_section": "The binary-encounter-Bethe (BEB) model of Kim and Rudd (Phys. Rev. A 50, 3954), a formula with no fitted constant, on the binding and kinetic energies of Hartree–Fock orbitals from PySCF 2.15.1. Those are in def2-TZVP. The level with the largest share (94%) of the orbital that ωB97X-D3(BJ)'s ion lacks is moved to ωB97M-V's vertical ionisation energy, as is any that lies above that, and the others keep Hartree–Fock's energies, which are often too deep. The rates depend strongly on those levels, so they're rougher than the peak. It's the total over all the ions that a collision gives, but leaves out excitation followed by autoionisation. Orbitals of like energies are listed together. Atoms beyond Ne have that basis uncontracted, and SBKJC core potentials, after Huo and Kim (Chem. Phys. Lett. 319, 576). Ionisation from those cores is left out.", "on_G₀W₀'s_levels": "The same sum, on ωB97X-D3(BJ)'s orbitals in that basis, with their binding energies from PySCF's G₀W₀ (density-fitted, by analytic continuation), and with no level moved. Each estimates a band of the photoelectron spectrum, without spin–orbit coupling, though beyond about 20 eV a real band often breaks up into satellites. Levels that DFT puts deeper than 40 eV only keep DFT's energies, and are marked so. A level's make-up is Löwdin's, in the free atoms' orbitals.", "dipole_and_polarisability": "ωB97M-V without its VV10 term, in PySCF, with all electrons in x2c-TZVPPall and diffuse functions. The polarisability is the electronic part alone, from the dipole in small static fields."}, "checks_against_measurements": ["On 13 measured peak cross sections of main-group molecules (etchants, CO2 and halides of Si, Ga, Ge and Sn), BEB on Hartree–Fock's levels is off by a mean of 1.54 Å² (20.6%), and it misses the limits that were set beforehand (20% in values, 50% in their differences, and 85% of those with the right sign). Its mean signed error is -9.8%, and its largest is 3.71 Å². Its differences between related molecules are 38% off, and 10 of the 11 that are clearly not zero have the right sign. On those 13, BEB on G₀W₀'s levels is off by 22.7%, and misses the limits too. On 7 more (alcohols, oxides of nitrogen and C2H2), which are too few to judge, the two are off by 12.5% and 20.6%, or 16.1% and 19.5% with a rough value for SiMe4.", "The rates, and the cross sections away from the peak, aren't checked.", "On 240 measured photoelectron bands up to 20 eV, of 50 small closed-shell molecules with no metal (matched in order), G₀W₀ is off by a mean of 0.24 eV (1.6%) and at most 1.0 eV, which passes the limit of 3% that was set beforehand. On 58 measured first bands of closed shells, many with heavy atoms, G₀W₀ is off by a mean of 0.15 eV (1.3%) and at most 0.5 eV, which passes the limit of 3% that was set beforehand. Radicals' aren't checked.", "On 16 measured polarisabilities (of hydrides, halides, three metallocenes and OsO4), ωB97M-V is off by a mean of 0.31 Å³ (3.6%), which passes the limit of 6% that was set beforehand, as do its trends. It had no case like this one, so this counts as unchecked."], "vertical_ionisation_energy_eV": {"ωB97M-V": 8.23, "PBE0-D3(BJ)": 8.17, "r²SCAN-D4": 8.15, "B2GP-PLYP-D3(BJ)": 8.23, "CCSD(T)": 8.33}, "Hartree–Fock_orbitals_[binding_eV,kinetic_eV,electrons]": [[8.2, 10.1, 2, "moved to the ionisation energy"], [9.2, 11.8, 2], [12.8, 14.9, 4], [13.3, 13.6, 4], [15.2, 9.1, 2], [19.1, 9.0, 2], [20.2, 6.9, 2]], "BEB_cross_section_Å²": {"10 eV": 0.882, "12 eV": 2.1, "15 eV": 4.27, "20 eV": 7.85, "30 eV": 12.1, "50 eV": 14.1, "70 eV": 13.7, "100 eV": 12.4, "200 eV": 8.84, "500 eV": 4.78, "1000 eV": 2.8}, "its_peak": {"eV": 52, "Å²": 14.1}, "BEB_rate_coefficient_for_Maxwellian_electrons_m³_per_s": {"kT = 2 eV": {"value": 1.1e-15, "with_the_methods'_highest_and_lowest_ionisation_energies": [1e-15, 1.1e-15]}, "kT = 3 eV": {"value": 6.3e-15, "with_the_methods'_highest_and_lowest_ionisation_energies": [6.1e-15, 6.4e-15]}, "kT = 5 eV": {"value": 3.1e-14, "with_the_methods'_highest_and_lowest_ionisation_energies": [3.1e-14, 3.2e-14]}, "kT = 10 eV": {"value": 1.3e-13, "with_the_methods'_highest_and_lowest_ionisation_energies": [1.3e-13, 1.3e-13]}}, "on_G₀W₀'s_levels": {"G₀W₀_levels_[binding_eV,kinetic_eV,electrons,make-up]": [[8.3, 10.6, 2, "50% Sn 5p"], [9.1, 11.9, 2, "46% Si 3p, 34% Sn 5p"], [12.2, 14.9, 4, "60% H 1s, 37% Si 3p"], [12.6, 13.5, 4, "54% H 1s, 42% Si 3p"], [14.3, 9.2, 2, "50% Sn 5s, 28% Si 3p"], [17.3, 9.0, 2, "50% Si 3s, 42% H 1s"], [18.1, 6.7, 2, "47% Si 3s, 30% H 1s"]], "BEB_cross_section_Å²": {"10 eV": 0.84, "12 eV": 2.04, "15 eV": 4.7, "20 eV": 8.69, "30 eV": 13.1, "50 eV": 15.1, "70 eV": 14.6, "100 eV": 13.2, "200 eV": 9.35, "500 eV": 5.04, "1000 eV": 2.95}, "its_peak": {"eV": 52, "Å²": 15.1}, "BEB_rate_coefficient_for_Maxwellian_electrons_m³_per_s": {"kT = 2 eV": 1.1e-15, "kT = 3 eV": 6.6e-15, "kT = 5 eV": 3.4e-14, "kT = 10 eV": 1.4e-13}, "agreement": "Its first level, at 8.35 eV, is 1% above ωB97M-V's vertical ionisation energy without its spin–orbit shift. Its peak is 7% above that on Hartree–Fock's levels, and its rate at kT = 3 eV is 5% above theirs."}, "in_ωB97M-V": {"dipole_moment_D": 1.09, "mean_polarisability_Å³": 16.9}, "atoms_in_ωB97X-D3(BJ)_Å": "Sn 0.000 0.000 0.000; Si 1.574 -2.025 0.353; H 1.509 -2.296 1.819; H 2.993 -1.732 0.013; H 1.182 -3.274 -0.352; Si 2.048 1.364 0.806; H 1.752 2.737 1.295; H 2.911 1.492 -0.404; H 2.842 0.666 1.852", "run_times": ["ωB97X-D3(BJ) relaxations of a neutral species, with its vibrations, and its single points in four functionals and with spin–orbit coupling, and its ions at that structure, its Hartree–Fock orbitals and its dipole in small fields, in PySCF (9 atoms): 424 s on 4 vCPUs (AMD EPYC).", "ωB97X-D3(BJ) single points of a neutral and its cation, with the neutral's Hartree–Fock orbitals and G0W0 levels, in PySCF (9 atoms): 68 s on 4 vCPUs (Intel Xeon)."]}